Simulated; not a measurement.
{"formula": "Na2S2", "space_group": "P6_3/mmc", "property": "relaxed structure and ground state", "method": {"name": "r²SCAN+D4", "program": "dft", "in_general": "The crystal is relaxed with density functional theory in a plane-wave PAW code, using r²SCAN+D4, with spin. That is r²SCAN, a meta-GGA functional, with the D4 correction for dispersion forces. DFT starts from a learned potential's guess (PET-MAD or PET-OMat) where that lies near the starting structure, and from the starting structure too where the guess goes far. A few collinear magnetic orders are tried wherever a moment survives, and the relaxation keeps the starting symmetry unless such an order lowers it. All this is at 0 K, for perfectly ordered crystals, without zero-point energy, spin–orbit coupling or a Hubbard U. D4 adds an attraction between pairs of atoms, whose strength goes by their elements, their numbers of neighbours and their estimated charges, and a term for triples. For many elements the pairs' strength can change abruptly with the number of neighbours, which put steps of up to 40 meV per atom in the energies of their measured crystals as we scaled the cells. Such steps turned up with Be, Na, Mg, K, Ca, Cr, Mn, Fe, Co, Ni, Rb, Sr, Tc, Ru, Pd, In, Sn, Cs, Ba, Eu, Re, Os, Tl and Pb, though seldom with some of them. Smaller ones, of up to about 7 meV per atom, also turned up with some of the other elements, most often Mo and W.", "caveats": ["This is β-Na₂S₂, one of its two hexagonal forms."]}, "notes": ["The dispersion term of r²SCAN+D4 can change abruptly with an atom's number of neighbours. As we scaled measured crystals' cells, this put steps of up to 18 meV per atom in the energies of some with Na. We didn't check this crystal or its elements' references for such a step. One could make its cell and energy wrong.", "Its formula, as written here, counts as 2 formula units."], "values": {"volume_Å3_per_atom": 21.67, "density_g_per_cm3": 2.11, "formation_energy_eV_per_atom": -1.008, "band_gap_eV": 1.61, "least_direct_gap_eV": 1.61, "magnetic_order": "none"}, "structure": {"cell": {"a": 4.439, "c": 10.158}, "sites": [["Na", "2a", 0, 0, 0], ["Na", "2c", "1/3", "2/3", 0.25], ["S", "4f", "1/3", "2/3", 0.6437]], "relaxed_in": "r²SCAN+D4", "starting_structure": "a calculated one from the Materials Project", "before_relaxation": {"space_group": "P6_3/mmc", "cell": {"a": 4.452, "c": 10.176}, "sites": [["Na", "2a", 0, 0, 0], ["Na", "2c", "1/3", "2/3", 0.25], ["S", "4f", "1/3", "2/3", 0.6442]]}}, "notes_on_the_results": {"notes": ["Relaxed Na₂S₂ (its formula unit is taken as NaS): space group P6_3/mmc, 8 atoms in the primitive cell, 21.67 Å³ per atom, 2.11 g/cm³", "Neighbours: Na1 has 6 S at 2.95 Å [NaS₆ octahedron, angles 82 to 98°]. Na2 has 6 S at 2.78 Å. S has 1 S at 2.16 Å and 6 Na (3 at 2.78 and 3 at 2.95 Å). The shortest Na–Na distance is 3.61 Å.", "Formation energy: −1.008 eV per atom, from bcc Na (space group Im-3m) and orthorhombic S₈ (space group Fddd).", "Magnetism: no moments survive from a start with parallel spins.", "Band gap (r²SCAN+D4): 1.61 eV, direct, at Γ."]}, "run_times": {"this_calculation": ["r²SCAN+D4 single point, 2 runs (8 atoms): 4 s (324 k-points) and 14 s (75 k-points, spin-polarised) on 4 vCPUs.", "r²SCAN+D4 relaxation (8 atoms, 75 k-points, 6 steps): 14 s on 4 vCPUs (Intel Xeon).", "r²SCAN+D4 single point with band energies, 2 runs (8 atoms, 75 k-points): 3 s (bands at 3 k-points) and 8 s (bands at 48 k-points) on 4 vCPUs.", "Together these used 2.9 vCPU-minutes."]}}